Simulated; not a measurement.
{"formula": "Sr2LaTaO6", "space_group": "P2_1/c", "property": "band gap under pressure", "method": {"name": "r²SCAN, from cells of slightly less and more volume with the shape and atoms relaxed, at 0 K", "program": "dft", "known_error": "In our tests of r²SCAN on nine mostly stiff crystals without moments, the gap's dE/d ln V was on average 1.0 eV from the measured one and its dE/dP 7 meV per GPa, though a soft crystal's error per GPa can be many times that."}, "notes": ["The slopes leave out spin–orbit coupling, which can change them.", "The remaining notes are on the crystal's structure and ground state.", "In a wide-gap oxide of Ti, V, Nb, Ta, Mo or W, the gap in r²SCAN is typically 0 to 15% below the measured edge of absorption, by our tests."], "structure": {"cell": {"a": 5.889, "b": 6.069, "c": 10.254, "beta": 124.73}, "sites": [["Sr", "4e", 0.2606, 0.0467, 0.7475], ["La", "2a", 0, 0, 0], ["Ta", "2d", 0.5, 0, 0.5], ["O", "4e", 0.1748, 0.0415, 0.2751], ["O", "4e", 0.2741, 0.6826, 0.048], ["O", "4e", 0.3829, 0.2286, 0.0601]], "relaxed_in": "r²SCAN", "starting_structure": "a calculated one from the Alexandria database"}, "values": {"gap_slope_with_pressure_meV_per_GPa": 12.8, "gap_slope_with_log_volume_eV": -1.72, "least_direct_gap_slope_with_log_volume_eV": -2.39, "hydrostatic_bulk_modulus_GPa": 134}, "ground_state": {"method": "r²SCAN", "program": "dft", "energy_above_hull_meV_per_atom": 5, "band_gap_eV": 4.31, "band_gap_with_spin_orbit_eV": 4.27, "magnetic_order": "none"}, "notes_on_the_results": {"notes": ["With 2% less and more volume (steps of 0.02 in ln V), and the shape and atoms relaxed, the pressure changes by +2.80 and −2.57 GPa, which is a bulk modulus of 134 GPa. Each 1% of volume changes a by 0.34%, b by 0.29% and c by 0.34%, and the angles too.", "The r²SCAN gap changes by +33 meV when squeezed and by −35 meV when stretched, so dE/d ln V is −1.72 eV and dE/dP is 12.8 meV per GPa.", "The least direct gap changes by +46 meV when squeezed and by −50 meV when stretched, so its dE/d ln V is −2.39 eV and its dE/dP is 17.8 meV per GPa."]}, "run_times": {"this_property": ["r²SCAN relaxation in a fixed cell, 7 runs (20 atoms, 140 k-points): from 11 s (1 step) to 25 s (4 steps) on 16 vCPUs (AMD EPYC), summing to 2.0 min.", "r²SCAN single point with band energies, 3 runs (20 atoms, 36 k-points): from 6 s (bands at 60 k-points) to 10 s (bands at 82 k-points) on 16 vCPUs (AMD EPYC), summing to 25 s.", "Together these used 38 vCPU-minutes."]}}